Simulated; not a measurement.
{"property": "core-level binding energies and their shifts (XPS)", "surface": "bare β-Ga₂O₃(010)", "species": "iPrOH (isopropanol), adsorbed whole. Its O is bonded to 1 Ga of the surface. It donates 1 hydrogen bond.", "structure_from": "r²SCAN+rVV10 in our DFT code relaxed it, after a search with a learned potential. It's the lowest structure found in which the adsorbate stays whole, and its reactions, which may lead lower, weren't searched for. In that functional it lies at -2.12 eV from the clean slab and the free adsorbate.", "series": ["Core levels after adsorption of water and the alcohols, ROH, on bare β-Ga₂O₃(010), changing the group R", "Core levels after adsorption of iPrOH on bare oxides, changing the oxide", "Core levels after adsorption of iPrOH on β-Ga₂O₃(010), changing how the surface is ended"], "slab": "The slab was cut from the bulk crystal, with 6 planes, of which the lowest 2 are held. Its back is bare and relaxed. Here its cell has 48 Ga, 73 O, 3 C and 8 H in all, on 1.37 nm², which makes 0.73 of the added species per nm². The clean face is metastable, as a rearranged form of a slab of 120 atoms lies about 1.2 eV lower in r²SCAN+rVV10.", "definition": "A binding energy is the energy that takes one electron out of that atom's core shell, with the other electrons relaxed and the nuclei held, as in the main line of an X-ray photoelectron spectrum (XPS). It counts from the clean face's vacuum level, with the substrate's own lines held where they are on the clean face, as spectra are aligned in practice. A measured spectrum counts from the sample's Fermi level, and so lies several eV lower, so it's the distances between the lines here, the substrate's included, that compare with one. A shift is this line less the other, so that a positive one is a higher binding energy. Its initial-state part is the change in the depth of the shell's Kohn–Sham level without a hole, and its final-state part is the rest, which is negative where the hole is better screened. Satellites, multiplets and vibrations are left out.", "method": "Plane-wave PAW DFT in VASP 6.6.1, in r²SCAN, HSE06 and PBEsol, all on that one structure, with a cutoff of 450 eV, real-space projectors, Gaussian smearing of 0.05 eV, the Γ point, and the Coulomb kernel cut off across the vacuum. The PAW files are Ga_d, O, C and H. Each energy is the difference of two self-consistent total energies, with and without the hole (ΔSCF). The hole is spherical and has no spin, and the rest of the core is frozen. The runs have no spin. The electron leaves the slab. Our own classical correction turns the thin slab, with a hole in every cell, into a thick solid with one hole. It treats the hole as a charge in a layered dielectric (after Komsa and Pasquarello, Phys. Rev. Lett. 110, 095505, 2013), whose permittivity is the slab's own answer to a field in r²SCAN. With a hole the bands' fillings are held, with few or no empty bands, so VASP's warnings of too few bands and of their order are expected. The energy is minimised until a step gains under 3 meV, or for at most 16 steps (twice, if those still gain over 30), in PBEsol from the ground state's orbitals, and then in each other functional from the last one's. That aims at the state which grows out of the ground state, though where the hole pulls an empty level down, electrons can drift into it. Charges are Bader's, from critic2, and count the hole's own. They're only a rough guide to a shift, since a hole makes its atom's basin swell, and the border between two atoms of one element moves easily. So a species' gain of Bader electrons overstates what the hole draws from the slab, most of all where its atom is bonded to the surface. A bond here is a distance within about 0.4 Å of the sum of two covalent radii.", "scale": "The calculation gives only differences, so each functional is made to match one measured line of each element, which no shift depends on: O 1s at 539.9 eV in H2O gas (as given by Ozaki et al., 2016); C 1s at 290.84 eV in CH4 gas (as given by Wang and Chong, 2025); Ga 2p3/2 at 1116.4 eV from the Fermi level in gallium (as given by the X-Ray Data Booklet), with HSE06 made to match r²SCAN on GaMe3 gas instead. ", "known_errors": "Our lab check was on OH, water and small molecules on oxides, half of them on TiO₂. r²SCAN missed 14 measured shifts between two lines of one element in one sample by 0.30 eV on average, or 11% of their mean size (HSE06 by 0.31 eV and PBEsol by 0.29 eV), and by 1.1 at most, and had the right sign in 14 of the 14 of 0.2 eV or more. It missed 4 distances between lines of unlike elements by 0.34 eV on average, or 0.16% (HSE06 by 0.26 eV and PBEsol by 0.53 eV), and by 0.5 at most. That met our own marks. It had no case like this one, with such a species on this sort of substrate, so these values' errors may be larger. The scale of Ga is set in a metallic crystal, and carries over to other materials less well. On such scales r²SCAN's binding energies of gases were off from measurements by -0.1 to +0.1 eV for Sn, -1.2 to -0.3 eV for Ti, -1.1 to -0.3 eV for Cr, +0.3 to +0.4 eV for Fe and +0.2 to +0.9 eV for Co (at most 0.3%), and no other element was tested. A distance between such a line and another element's has that error too, and shifts between like compounds should be surer. On the molecules by which we chose the PAW files, r²SCAN's shifts differed on average from those of all-electron PySCF, whose whole core relaxes, by 0.03 eV for O (2%; 8 molecules; 0.05 eV in the final-state part alone), 0.05 eV for C (1%; 10 molecules; 0.03 eV in the final-state part alone) and 0.04 eV for Ga (2%; 4 molecules; 0.29 eV in the final-state part alone). In tests on a few insulators and semiconductors, a line moved by 0.03 eV on average and 0.16 at most with the holes twice as far apart, at the same coverage (21 holes, in PBEsol); by 0.03 eV on average and 0.10 at most with a thicker slab (9 holes, in PBEsol); by 0.01 eV on average and 0.08 at most with a finer k-mesh (15 holes, in PBEsol); by 0.03 eV on average and 0.13 at most with a cutoff of 600 eV and exact projectors (9 holes, in r²SCAN). Between our thin slabs of one compound, the distance of the substrate's own lines from each other varies by up to about 0.4 eV (0.7 in SrTiO₃). No shift of a surface species from a free molecule was checked against measurements, and such a one also has the error of the face's vacuum level. The lines are for this coverage, and include the field of the species in the other cells. In three PBEsol tests outside metals, a quarter of the coverage moved a line by 0.14 to 0.37 eV, or 14 to 27% of the species' change to the vacuum level. A line also depends on its structure: bonds 0.02 Å shorter moved one molecule's Hf 4f by 0.22 eV.", "substrate": {"about": "Its own lines are of a hole on one atom near the clean slab's middle, which is only 4 Å under its outermost atoms, moved by their initial-state shifts to the mean of that element's atoms there.", "binding_energy_eV": {"Ga 2p3/2": {"r²SCAN": 1123.11, "HSE06": 1123.21, "PBEsol": 1122.89}, "O 1s": {"r²SCAN": 536.34, "HSE06": 536.29, "PBEsol": 536.42}}, "standard_deviation_of_those_atoms'_levels_in_r²SCAN_eV": {"Ga": 0.11, "O": 0.21}, "electronic_permittivity_in_the_slab's_middle_in_r²SCAN": 3.9, "change_of_the_vacuum_level_from_the_clean_face's_in_r²SCAN_eV": -0.72}, "lines": [{"line": "O 1s", "atom": "O1", "which_is": "O in iPrOH, bonded to H and C, and to Ga of the surface", "atoms_like_it_with_itself": 1, "bond_lengths_ang": {"H": [1.04], "C": [1.47], "surface Ga": [1.94]}, "hydrogen_bonds": ["donated to O, 1.50 Å from the H"], "height_over_the_clean_face's_outermost_heavy_atom_ang": 1.3, "binding_energy_eV": {"r²SCAN": 538.62, "HSE06": 538.63, "PBEsol": 538.64}, "shifts": [{"from": "the substrate's own line", "eV": {"r²SCAN": 2.28, "HSE06": 2.34, "PBEsol": 2.22}, "initial-state_part_in_r²SCAN_eV": 1.47, "final-state_part_in_r²SCAN_eV": 0.81}, {"from": "free iPrOH's O bonded to H and C", "eV": {"r²SCAN": 0.13, "HSE06": 0.14, "PBEsol": 0.08}, "initial-state_part_in_r²SCAN_eV": 2.19, "final-state_part_in_r²SCAN_eV": -2.06}], "in_r²SCAN": {"bader_charge_without_and_with_the_hole_e": [-1.22, -0.74], "species'_gain_of_bader_electrons_with_the_hole": 0.23, "correction_for_the_hole's_images_already_included_eV": 2.43}}, {"line": "C 1s", "atom": "C2", "which_is": "C in iPrOH, bonded to H, O and 2 C", "atoms_like_it_with_itself": 1, "bond_lengths_ang": {"H": [1.09], "O": [1.47], "C": [1.51, 1.52]}, "height_over_the_clean_face's_outermost_heavy_atom_ang": 2.6, "binding_energy_eV": {"r²SCAN": 292.64, "HSE06": 292.72, "PBEsol": 292.62}, "shifts": [{"from": "free iPrOH's C bonded to H, O and 2 C", "eV": {"r²SCAN": 0.39, "HSE06": 0.42, "PBEsol": 0.32}, "initial-state_part_in_r²SCAN_eV": 1.56, "final-state_part_in_r²SCAN_eV": -1.17}], "in_r²SCAN": {"bader_charge_without_and_with_the_hole_e": [0.43, -0.57], "species'_gain_of_bader_electrons_with_the_hole": 0.14, "correction_for_the_hole's_images_already_included_eV": 2.6}}, {"line": "C 1s", "atom": "C3", "which_is": "C in iPrOH, bonded to 3 H and C", "atoms_like_it_with_itself": 2, "bond_lengths_ang": {"H": [1.09, 1.09, 1.09], "C": [1.51]}, "height_over_the_clean_face's_outermost_heavy_atom_ang": 2.9, "binding_energy_eV": {"r²SCAN": 290.74, "HSE06": 290.77, "PBEsol": 290.71}, "shifts": [{"from": "free iPrOH's C bonded to 3 H and C", "eV": {"r²SCAN": 0.19, "HSE06": 0.2, "PBEsol": 0.12}, "initial-state_part_in_r²SCAN_eV": 1.22, "final-state_part_in_r²SCAN_eV": -1.03}], "in_r²SCAN": {"bader_charge_without_and_with_the_hole_e": [-0.04, -1.13], "species'_gain_of_bader_electrons_with_the_hole": 0.1, "range_of_the_like_atoms'_initial-state_shifts_from_this_one_eV": [0.0, 0.13], "correction_for_the_hole's_images_already_included_eV": 2.67}}, {"line": "Ga 2p3/2", "atom": "Ga4", "which_is": "surface Ga bonded to 3 O, and to O of the species", "atoms_like_it_with_itself": 1, "bond_lengths_ang": {"O": [1.77, 1.83, 1.87], "species O": [1.94]}, "height_over_the_clean_face's_outermost_heavy_atom_ang": -0.1, "binding_energy_eV": {"r²SCAN": 1122.94, "HSE06": 1123.03, "PBEsol": 1122.78}, "shifts": [{"from": "the substrate's own line", "eV": {"r²SCAN": -0.17, "HSE06": -0.19, "PBEsol": -0.11}, "initial-state_part_in_r²SCAN_eV": -0.22, "final-state_part_in_r²SCAN_eV": 0.05}], "in_r²SCAN": {"bader_charge_without_and_with_the_hole_e": [1.88, 2.28], "correction_for_the_hole's_images_already_included_eV": 2.22}}], "agreement_of_the_functionals": {"shifts_whose_sign_they_agree_on": 4, "shifts_whose_sign_they_disagree_on": 0, "other_shifts_within_0.1_eV_of_zero_in_one_or_more": 1, "their_mean_span": "0.09 eV, or 14% of the shifts' mean size"}, "clean_face's_top_atoms'_binding_energies_in_r²SCAN_eV": ["O bonded to 2 Ga, 0.0 Å deep: 535.48", "Ga bonded to 3 O, 0.4 Å deep: 1123.61", "O bonded to 3 Ga, 0.0 Å deep: 536.66", "Ga bonded to 4 O, 0.4 Å deep: 1123.31", "Ga bonded to 6 O, 1.5 Å deep: 1123.10", "O bonded to 4 Ga, 1.7 Å deep: 536.50", "Ga bonded to 4 O, 1.5 Å deep: 1122.93", "O bonded to 3 Ga, 1.7 Å deep: 536.18"], "structure": {"about": "In Å, with z along the outward normal. The atoms with lines are numbered, and the rest of the species and the slab's nearest atoms follow.", "cell_ang": [[11.595, 0.0, 0.0], [-2.913, 11.854, 0.0], [0.0, 0.0, 22.0]], "atoms": ["O1 0.00 0.00 0.00", "C2 0.61 0.33 1.29", "C3 0.17 1.73 1.66", "Ga4 0.01 1.32 -1.43", "C 2.11 0.18 1.22", "H 0.64 2.47 1.00", "H -0.92 1.83 1.60", "H 0.48 1.95 2.69", "H 0.18 -0.39 1.99", "H 2.40 -0.85 1.02", "H 2.52 0.86 0.46", "H 2.56 0.45 2.18", "H 0.47 -0.83 -0.42", "O 1.21 -1.81 -1.28", "O 1.55 2.18 -1.38", "O -1.50 2.36 -1.37", "O -0.10 0.13 -2.86", "O -1.40 -2.22 -1.31", "Ga 0.09 -1.79 -2.83", "Ga 2.86 -1.41 -1.70", "O 4.26 2.39 -1.31", "Ga -0.03 1.12 -4.44", "Ga 2.71 1.99 -2.77", "Ga -1.38 4.18 -1.72", "O -0.09 4.07 -3.08", "Ga -2.99 1.96 -2.74", "O 4.39 -2.22 -1.28", "O -2.78 0.01 -2.85", "O 1.60 1.96 -4.37", "O 2.97 0.01 -2.85", "O -1.58 2.15 -4.43"]}, "run_times": ["the ground state of a slab in VASP, in PBEsol and then r²SCAN and then HSE06, with its answer to a field (132 atoms): 2,327 s on 16 vCPUs (AMD EPYC).", "a core hole of a slab in VASP, in PBEsol and then r²SCAN and then HSE06, 4 runs (132 atoms): 1,540 to 2,772 s each on 16 vCPUs (AMD EPYC, Intel Xeon)."]}